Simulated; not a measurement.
{"material": "amorphous SiO₂/largely crystalline HfO₂ with an oxide layer of 50% Bi and 50% Ge", "family": "dipole layers between amorphous silica and largely crystalline hafnia", "design": {"dopant": "Ge", "codopant": "Bi", "share": 50}, "added_cations_1e14_per_cm2": {"Bi": 3.63, "Ge": 3.63}, "method": "Learned potentials made this structure. NEP89 quenched the two films, and PET-MAD relaxed them, and then, with every mass set to 25 u, melted the middle of the stack at 5000 K, held it at 3200 K for 4.5 ps, cooled it to 1400 K in 9 ps and then to 100 K, and relaxed it. r²SCAN at 500 eV (PAW, Γ point, dipole correction) then relaxed it for up to 12 steps, towards 0.12 eV/Å. Atoms tagged 0 stayed where the potentials put them, and those tagged 2 moved as one body. The undoped stacks' and crystalline oxides' values were calculated beforehand in the DFT code, with the same PAW files. A threshold shift is the vacuum step of a blank, which is the same stack with a layer of HfO₂, less this stack's.", "check_against_measurements": "This method missed its check: for six elements, differences between mean shifts were 0.32 V off, where 0.25 was allowed and predicting no change gives 0.44. That supports a large change's direction, and not its size. The other quantities are unchecked. No measured shift was compared for Bi. No measured shift was compared for Ge.", "limits": "There is no silicon channel, gate metal or fixed charge, and the layer was put at the interface by hand. The potentials have no explicit long-range electrostatics. PET-MAD's energies favour large dipoles more than r²SCAN's do, so it probably exaggerates differences between layers. The slab's free faces can set its gap. The melt's height is fixed by an assumed volume for each oxide, which the added thickness mostly repeats.", "note": "This is one small glass. Its step scatters from glass to glass by 0.6 to 1.2 V, depending on the layer, so only the mean of many is a prediction. A state's shares are as the DFT code divides it among the atoms, and another division would give other shares.", "zero_of_the_shifts": "The blank only adds HfO₂ to HfO₂, which should shift nothing, yet its vacuum step lies 0.26 ± 0.05 V from that of the stack with no layer, for an unknown cause. So the zero of these shifts is unsure by about that much, and those from the blank were mostly more negative than the measured ones.", "threshold_shift_of_all_cells_V": {"mean": -0.493, "standard_error": 0.067, "cells": 128, "mean_from_the_stack_with_no_layer": -0.228}, "r2SCAN": {"vacuum_step_hafnia_less_silica_eV": 0.335, "slab_gap_eV": 2.431, "highest_filled_state_shares": {"Si": 0.0, "O": 0.96, "Hf": 0.04, "Bi": 0.0, "Ge": 0.0}, "lowest_empty_state_shares": {"Si": 0.01, "O": 0.43, "Hf": 0.05, "Bi": 0.48, "Ge": 0.02}, "threshold_shift_V": -0.956, "largest_force_left_eV_per_angstrom": 0.096, "dopants": {"Bi": {"effective_coordination_number": 3.57, "oxygen_bond_angstrom": 2.183, "share_of_its_oxygens_on_Si": 0.56, "share_of_its_oxygens_on_Hf": 0.44}, "Ge": {"effective_coordination_number": 4.18, "oxygen_bond_angstrom": 1.778, "share_of_its_oxygens_on_Si": 0.31, "share_of_its_oxygens_on_Hf": 0.56}}, "Si_O_Si_bridges": 40, "oxygens_on_one_Si": 16, "O_O_bonds": 0}, "structure_from_the_learned_potentials": {"cell_angstrom": [10.5, 10.5, 30.0], "elements": "Si O O Si Si O O O O Si O O O Si O Si O Si O O O O Si O Si Si Si Si O O Si O O O Si Si Si Si O O O O Si O O O Si O O O O O O O O Si O O O O O O O O O Si O Si O Si O Si O O O Hf O O Hf O Hf Hf Hf O O Hf Hf O Hf O O O Hf O Hf O O O O O Hf Hf O O Hf O Hf O O O O O O Hf Hf O O Hf O O O O O Hf O Hf O O O Hf O Hf O O O Hf Hf O O Hf O O O O Bi O Ge Ge O Bi O O O O Ge O O O Bi O O O O O Bi Ge", "tags": "0111101011101010110111000111001100110100100001010011111111011110001000012122112121212112222112111121222122111121111221221211222222122112121121211111111111111111111111", "positions_angstrom": [[6.169, 8.598, 8.773], [10.337, 3.217, 12.459], [9.633, 2.998, 10.118], [8.418, 9.463, 10.314], [6.571, 4.942, 11.292], [3.147, 6.063, 7.014], [1.069, 6.514, 11.987], [7.966, 6.501, 6.27], [5.459, 8.439, 10.213], [9.273, 8.63, 14.173], [7.776, 3.852, 11.581], [3.481, 0.656, 8.433], [6.147, 5.66, 12.677], [1.668, 5.991, 7.704], [0.894, 4.964, 14.281], [1.436, 3.488, 6.404], [2.231, 9.369, 13.182], [4.531, 2.579, 13.804], [7.749, 8.847, 8.964], [0.368, 3.35, 16.202], [5.17, 0.717, 10.496], [3.175, 7.666, 11.339], [9.06, 3.06, 6.75], [9.16, 4.525, 7.395], [2.323, 1.757, 8.621], [9.404, 4.04, 11.384], [4.48, 7.261, 15.425], [2.219, 6.46, 10.817], [2.502, 4.258, 5.391], [5.231, 5.897, 5.614], [8.836, 6.617, 10.139], [5.289, 4.141, 10.659], [0.892, 1.212, 9.143], [1.892, 6.64, 9.183], [5.624, 9.767, 11.163], [3.784, 0.7, 16.033], [6.396, 6.218, 6.757], [3.481, 8.456, 12.744], [6.425, 4.864, 7.695], [9.197, 1.808, 7.784], [0.435, 1.688, 19.66], [5.918, 7.503, 7.613], [6.14, 3.351, 7.118], [2.119, 2.193, 7.069], [5.834, 2.175, 8.187], [3.058, 2.76, 9.752], [3.899, 4.96, 6.041], [4.774, 9.44, 12.482], [10.445, 3.09, 5.81], [4.702, 3.563, 6.369], [10.44, 7.477, 14.17], [3.661, 2.878, 12.419], [9.797, 5.388, 10.568], [7.88, 8.013, 13.645], [2.868, 5.004, 11.01], [3.743, 3.657, 10.961], [4.244, 3.692, 14.973], [9.249, 0.334, 10.034], [7.493, 2.953, 6.235], [3.847, 7.394, 13.929], [7.289, 6.102, 10.362], [9.172, 8.089, 10.85], [1.11, 1.729, 14.249], [9.209, 6.753, 8.601], [0.376, 6.528, 6.783], [5.028, 0.92, 8.852], [9.749, 9.998, 13.47], [9.854, 1.72, 9.266], [5.696, 10.062, 8.352], [9.309, 6.097, 7.153], [1.32, 4.409, 7.764], [0.216, 6.133, 13.292], [7.302, 10.269, 22.791], [5.574, 8.431, 15.613], [2.048, 2.533, 24.556], [5.552, 3.905, 23.081], [5.416, 3.579, 20.861], [2.228, 3.461, 20.891], [3.804, 6.488, 24.184], [3.916, 5.974, 20.053], [2.052, 3.903, 23.084], [6.756, 9.831, 16.25], [9.051, 9.155, 23.084], [8.315, 6.654, 17.255], [5.555, 5.343, 24.607], [3.637, 7.877, 20.408], [0.388, 3.932, 20.112], [7.3, 7.743, 22.6], [0.304, 6.49, 24.184], [0.299, 7.742, 22.599], [9.052, 7.784, 24.557], [7.006, 0.836, 20.241], [0.043, 7.77, 20.34], [5.554, 0.093, 24.607], [1.17, 1.8, 17.61], [7.024, 4.67, 19.188], [1.724, 3.677, 18.445], [9.033, 3.719, 20.941], [2.049, 7.783, 24.559], [7.294, 9.801, 18.187], [2.051, 9.154, 23.085], [7.304, 6.49, 24.183], [3.797, 7.742, 22.6], [4.12, 8.836, 18.623], [0.302, 1.24, 24.182], [0.302, 10.268, 22.793], [2.18, 0.818, 20.388], [5.163, 0.428, 16.967], [2.133, 9.419, 21.011], [8.835, 6.881, 19.87], [0.298, 2.491, 22.597], [1.908, 0.063, 18.502], [4.299, 4.236, 17.739], [8.848, 0.196, 19.205], [7.268, 2.932, 20.392], [9.052, 0.093, 24.607], [3.795, 2.491, 22.598], [5.449, 10.389, 19.328], [0.304, 5.019, 22.794], [2.053, 0.092, 24.608], [8.929, 2.998, 14.721], [5.549, 2.535, 24.553], [3.998, 1.243, 19.754], [3.858, 4.091, 19.739], [2.055, 5.342, 24.609], [3.802, 1.241, 24.182], [9.049, 2.535, 24.553], [3.802, 5.018, 22.794], [5.55, 7.784, 24.555], [9.052, 3.905, 23.081], [0.636, 5.811, 20.276], [7.303, 1.241, 24.18], [3.801, 10.267, 22.794], [9.992, 8.968, 18.442], [6.073, 2.671, 13.387], [5.551, 9.155, 23.083], [2.374, 8.662, 17.564], [7.298, 2.494, 22.597], [8.142, 2.187, 18.676], [8.756, 2.954, 16.923], [9.053, 5.343, 24.607], [5.264, 9.106, 20.842], [7.303, 5.02, 22.791], [0.696, 7.21, 16.877], [1.709, 5.118, 16.717], [9.347, 9.514, 20.797], [5.272, 4.264, 16.308], [9.589, 7.87, 17.148], [1.856, 7.75, 19.304], [0.997, 0.419, 12.608], [7.396, 0.698, 15.095], [7.247, 9.915, 11.397], [9.603, 4.432, 18.208], [2.914, 9.844, 16.033], [8.359, 5.645, 18.776], [4.205, 1.135, 14.501], [8.925, 8.882, 15.821], [2.907, 1.878, 16.678], [7.856, 1.643, 13.322], [5.423, 5.923, 15.639], [9.782, 1.153, 17.237], [9.26, 5.501, 12.93], [6.9, 3.67, 16.418], [3.295, 7.127, 16.514], [7.503, 5.981, 14.201], [0.178, 3.231, 14.281]]}, "structure_after_r2SCAN": {"cell_angstrom": [10.5, 10.5, 30.0], "elements": "Si O O Si Si O O O O Si O O O Si O Si O Si O O O O Si O Si Si Si Si O O Si O O O Si Si Si Si O O O O Si O O O Si O O O O O O O O Si O O O O O O O O O Si O Si O Si O Si O O O Hf O O Hf O Hf Hf Hf O O Hf Hf O Hf O O O Hf O Hf O O O O O Hf Hf O O Hf O Hf O O O O O O Hf Hf O O Hf O O O O O Hf O Hf O O O Hf O Hf O O O Hf Hf O O Hf O O O O Bi O Ge Ge O Bi O O O O Ge O O O Bi O O O O O Bi Ge", "tags": "0111101011101010110111000111001100110100100001010011111111011110001000012122112121212112222112111121222122111121111221221211222222122112121121211111111111111111111111", "positions_angstrom": [[6.169, 8.598, 8.773], [10.257, 3.301, 12.431], [9.598, 2.995, 10.105], [8.4, 9.476, 10.32], [6.504, 4.99, 11.246], [3.147, 6.063, 7.014], [0.984, 6.622, 11.927], [7.966, 6.501, 6.27], [5.445, 8.449, 10.207], [9.1, 8.775, 14.062], [7.71, 3.889, 11.508], [3.481, 0.656, 8.433], [6.058, 5.72, 12.607], [1.668, 5.991, 7.704], [0.766, 5.117, 14.179], [1.436, 3.488, 6.404], [2.118, 9.547, 13.042], [4.395, 2.743, 13.72], [7.749, 8.847, 8.964], [0.134, 3.626, 16.119], [5.151, 0.736, 10.486], [3.096, 7.779, 11.282], [9.06, 3.06, 6.75], [9.16, 4.525, 7.395], [2.323, 1.757, 8.621], [9.338, 4.074, 11.33], [4.283, 7.476, 15.365], [2.174, 6.536, 10.812], [2.502, 4.258, 5.391], [5.231, 5.897, 5.614], [8.804, 6.635, 10.131], [5.23, 4.196, 10.588], [0.892, 1.212, 9.143], [1.892, 6.64, 9.183], [5.595, 9.782, 11.154], [3.54, 0.938, 15.932], [6.396, 6.218, 6.757], [3.356, 8.597, 12.679], [6.425, 4.864, 7.695], [9.197, 1.808, 7.784], [0.204, 2.028, 19.523], [5.918, 7.503, 7.613], [6.14, 3.351, 7.118], [2.119, 2.193, 7.069], [5.834, 2.175, 8.187], [3.022, 2.827, 9.691], [3.899, 4.96, 6.041], [4.711, 9.506, 12.456], [10.445, 3.09, 5.81], [4.702, 3.563, 6.369], [10.274, 7.625, 14.063], [3.533, 2.945, 12.326], [9.77, 5.396, 10.517], [7.715, 8.117, 13.56], [2.832, 5.089, 11.014], [3.681, 3.737, 10.902], [4.073, 3.896, 14.831], [9.24, 0.338, 10.024], [7.493, 2.953, 6.235], [3.637, 7.534, 13.873], [7.251, 6.132, 10.311], [9.14, 8.098, 10.854], [0.887, 1.858, 14.3], [9.209, 6.753, 8.601], [0.376, 6.528, 6.783], [5.028, 0.92, 8.852], [9.586, 10.118, 13.31], [9.854, 1.72, 9.266], [5.696, 10.062, 8.352], [9.309, 6.097, 7.153], [1.32, 4.409, 7.764], [0.076, 6.275, 13.205], [6.965, 10.663, 22.635], [5.352, 8.665, 15.512], [1.711, 2.927, 24.401], [5.215, 4.298, 22.926], [5.112, 3.949, 20.707], [1.913, 3.893, 20.766], [3.467, 6.882, 24.028], [3.629, 6.303, 19.873], [1.715, 4.297, 22.928], [6.518, 10.06, 16.163], [8.714, 9.549, 22.928], [8.087, 6.918, 17.068], [5.218, 5.737, 24.452], [3.354, 8.194, 20.286], [0.069, 4.265, 19.975], [6.963, 8.137, 22.444], [-0.033, 6.884, 24.028], [-0.038, 8.136, 22.444], [8.715, 8.178, 24.401], [6.694, 1.183, 20.079], [-0.257, 8.096, 20.205], [5.216, 0.487, 24.451], [0.936, 2.082, 17.485], [6.72, 4.978, 18.98], [1.485, 3.988, 18.32], [8.703, 4.09, 20.782], [1.712, 8.177, 24.403], [7.029, 10.067, 18.082], [1.714, 9.548, 22.93], [6.966, 6.883, 24.027], [3.46, 8.136, 22.445], [3.847, 9.139, 18.498], [-0.035, 1.634, 24.026], [-0.035, 10.661, 22.638], [1.91, 1.129, 20.259], [4.918, 0.669, 16.857], [1.813, 9.748, 20.856], [8.504, 7.241, 19.688], [-0.039, 2.885, 22.442], [1.636, 0.344, 18.37], [4.009, 4.53, 17.578], [8.565, 0.505, 19.064], [6.953, 3.276, 20.253], [8.715, 0.487, 24.452], [3.458, 2.885, 22.442], [5.163, 10.714, 19.194], [-0.034, 5.413, 22.638], [1.716, 0.486, 24.452], [8.731, 3.208, 14.599], [5.212, 2.928, 24.397], [3.709, 1.585, 19.598], [3.539, 4.413, 19.607], [1.718, 5.735, 24.453], [3.465, 1.634, 24.026], [8.712, 2.928, 24.397], [3.465, 5.412, 22.638], [5.212, 8.178, 24.4], [8.715, 4.299, 22.926], [0.278, 6.153, 20.109], [6.966, 1.635, 24.024], [3.464, 10.661, 22.638], [9.74, 9.26, 18.292], [5.933, 2.834, 13.296], [5.214, 9.549, 22.927], [2.114, 8.947, 17.459], [6.96, 2.888, 22.441], [7.881, 2.502, 18.555], [8.517, 3.232, 16.83], [8.716, 5.737, 24.452], [4.95, 9.473, 20.716], [6.966, 5.414, 22.636], [0.485, 7.458, 16.767], [1.561, 5.396, 16.588], [9.033, 9.863, 20.644], [5.044, 4.495, 16.194], [9.375, 8.121, 17.023], [1.583, 8.055, 19.197], [0.858, 0.62, 12.595], [7.186, 0.909, 15.014], [7.215, 9.941, 11.372], [9.331, 4.734, 18.087], [2.649, 10.1, 15.905], [8.07, 5.957, 18.628], [4.021, 1.318, 14.408], [8.758, 9.125, 15.676], [2.691, 2.142, 16.563], [7.71, 1.802, 13.246], [5.244, 6.149, 15.539], [9.535, 1.436, 17.131], [9.13, 5.623, 12.843], [6.669, 3.899, 16.261], [3.103, 7.37, 16.461], [7.367, 6.1, 14.165], [0.008, 3.401, 14.254]]}, "run_times": ["melt and quench of 2 cells with the learned potential PET-MAD, 64 runs (166 atoms): 2,166 to 7,622 s each on 4 vCPUs (AMD EPYC, Intel Xeon).", "r²SCAN relaxation, 128 runs (166 atoms): 136 to 1,329 s each on 16 vCPUs (AMD EPYC, Intel Xeon).", "HSE06 single point, 4 runs (166 atoms): 404 to 640 s each on 16 vCPUs (AMD EPYC, Intel Xeon)."]}